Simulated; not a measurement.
{"formula": "Rh2MnSi", "space_group": "Fm-3m", "property": "magnetocrystalline anisotropy and orbital moments", "method": {"name": "r²SCAN with spin–orbit coupling, by second variation with a local stand-in for r²SCAN's exchange–correlation kernel in the spins' response", "program": "dft", "known_error": "We haven't tested its orbital moments against measurements."}, "notes": ["Orbital moments are means over a site's atoms, within atomic spheres, in second variation, and positive where parallel to the atom's spin.", "The finest k-mesh has 729 points, with 42 empty bands and a smearing of 0.1 eV.", "The remaining notes are on the crystal's structure and ground state.", "r²SCAN can give a metal moments that are too large, or that the real one lacks, and can choose the wrong order."], "structure": {"cell": {"a": 5.948}, "sites": [["Rh", "8c", 0.25, 0.25, 0.25], ["Mn", "4a", 0, 0, 0], ["Si", "4b", 0.5, 0.5, 0.5]], "relaxed_in": "r²SCAN", "starting_structure": "a calculated one from the Open Quantum Materials Database"}, "values": {"anisotropy_constant_MJ_per_m3": null, "spin_magnetisation_T": 1.1, "orbital_moments_μB": {"spins along a": {"Rh": 0.012, "Mn": 0.015}}}, "ground_state": {"method": "r²SCAN", "program": "dft", "energy_above_hull_meV_per_atom": 0, "magnetic_order": "ferromagnetic"}, "notes_on_the_results": {"notes": ["Spin–orbit coupling is added to the collinear state by second variation. In r²SCAN the spin moments within atomic spheres are Rh 0.56, Mn 3.81 μB.", "The crystal and its order are cubic, so to second order in the coupling no direction is favoured. The fourth-order constant that is left isn't calculated. In a metal it is usually some hundredths of a MJ/m³, but can be much more where an atom has a large orbital moment."]}, "run_times": {"this_property": ["r²SCAN single point with force-theorem magnetic anisotropy (4 atoms, 9×9×9 k-mesh, spin-polarised): 16 s on 4 vCPUs (AMD EPYC)."]}}